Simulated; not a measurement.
{"formula": "K4PbF6", "space_group": "R-3c", "property": "Bader charges", "method": {"name": "r²SCAN, with Bader's analysis of the density", "program": "our DFT code", "known_error": "In our tests on over 100 crystals, our DFT code's and VASP's mean charges of an element differed by 0.01 e in the median, and by about 0.3 e at most, in perchlorates, where our DFT code's match a calculation with all the electrons."}, "notes": ["A Bader charge is not an oxidation state: in a salt it's usually smaller, and in an alloy it also counts how the atoms share the space.", "Our own script averages the atoms' charges, and gives any maximum of the density on a bond between two like atoms of a non-metal or metalloid to those atoms.", "The values leave out spin–orbit coupling.", "The remaining notes are on the crystal's structure and ground state.", "Without spin–orbit coupling, the gap in r²SCAN of a halide of Tl or Pb is typically about 10% too narrow.", "With spin–orbit coupling a gap in r²SCAN is usually too narrow, so it needn't be nearer the real one than the gap without."], "values": {"mean_charges_e": {"K": 0.89, "Pb": 1.51, "F": -0.84}, "mean_basin_volumes_Å3": {"K": 20.1, "Pb": 19.7, "F": 18.0}}, "structure": {"cell": {"a": 10.589, "c": 13.118}, "sites": [["K", "6a", 0, 0, 0.25], ["K", "18e", 0.3578, 0, 0.25], ["Pb", "6b", 0, 0, 0], ["F", "36f", 0.0301, 0.1955, 0.3897]], "relaxed_in": "r²SCAN", "starting_structure": "a calculated one from the Materials Cloud three-dimensional crystals database, as copied in the data set Massive Atomic Diversity"}, "ground_state": {"method": "r²SCAN", "program": "our DFT code", "energy_above_hull_meV_per_atom": 57, "magnetic_order": "none"}, "run_times": {"this_property": ["Our DFT code, r²SCAN single point with Bader charges (22 atoms, 108 k-points): 16 s on 4 vCPUs (AMD EPYC)."]}}